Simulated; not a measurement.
{"formula": "Sr4LaO(BO3)3", "space_group": "Cm", "property": "Seebeck coefficient against doping and temperature", "of": {"carriers": "holes"}, "method": {"name": "Boltzmann equation at a constant relaxation time, on r²SCAN's bands with spin–orbit coupling", "program": "The DFT code and BoltzTraP2 26.3.1", "known_error": "In our only tests with gaps over 1 eV in r²SCAN, on three oxides and TiCoSb, whose gaps reach 2.2 eV, it fell short of all 14 measured coefficients, typically by a third. Our checks add no k-points between the lines that a note describes, so a value can occasionally be off by several times what they show, above all where many bands cross near an edge, as in a supercell."}, "notes": ["Each mass is that of one parabolic band with as many holes and the same conductivity or Seebeck coefficient.", "The values without an axis are for grains of all orientations side by side. In so low a symmetry the axes are the conductivity's principal ones, which are found anew at each doping and temperature.", "While one sign of carrier conducts, the coefficient depends on how the relaxation time changes with energy, and not on its length. The second set of values has scattering in proportion to the density of states, which in doped crystals missed measurements by more, nearly always falling short, and sometimes had the wrong sign.", "Doping only moves the Fermi level in the static crystal's bands, which is crude at 10²¹ per cm³. Phonon drag and polarons are left out, and whether the crystal can be so doped or so heated isn't calculated.", "The remaining notes are on the crystal's structure and ground state.", "The gap in r²SCAN is typically 20 to 30% too narrow, by our tests."], "caution": "Some of these results are doubtful; see the notes after them.", "values": {"net_doping_per_cm3": [1e+18, 1e+19, 1e+20, 1e+21], "seebeck_coefficient_microvolt_per_K": {"300 K": [708, 510, 314, 129], "600 K": [774, 576, 377, 179], "900 K": [810, 612, 414, 216]}, "seebeck_coefficient_with_scattering_by_density_of_states_microvolt_per_K": {"300 K": [621, 423, 229, 64], "600 K": [725, 526, 329, 138], "900 K": [780, 581, 383, 190]}, "seebeck_coefficient_by_axis_microvolt_per_K": {"best conducting": {"300 K": [704, 506, 311, 129], "600 K": [773, 574, 376, 178], "900 K": [804, 606, 408, 208]}, "second": {"300 K": [708, 510, 313, 124], "600 K": [768, 570, 371, 172], "900 K": [803, 604, 406, 207]}, "third": {"300 K": [726, 528, 333, 150], "600 K": [802, 604, 406, 211], "900 K": [857, 659, 461, 266]}}, "conductivity_over_relaxation_time_1e18_per_ohm_m_s": {"300 K": [0.0057, 0.056, 0.55, 4.3], "600 K": [0.0029, 0.029, 0.29, 2.5], "900 K": [0.0019, 0.019, 0.19, 1.7]}, "conductivity_over_relaxation_time_by_axis_1e18_per_ohm_m_s": {"best conducting": {"300 K": [0.0081, 0.08, 0.78, 6.0], "600 K": [0.0041, 0.041, 0.4, 3.5], "900 K": [0.0026, 0.026, 0.26, 2.4]}, "second": {"300 K": [0.0074, 0.074, 0.72, 5.7], "600 K": [0.0037, 0.037, 0.36, 3.1], "900 K": [0.0024, 0.023, 0.23, 2.1]}, "third": {"300 K": [0.0015, 0.015, 0.15, 1.3], "600 K": [0.00095, 0.0095, 0.094, 0.85], "900 K": [0.00074, 0.0074, 0.073, 0.69]}}, "fermi_level_below_the_valence_band_top_eV": {"300 K": [-0.15, -0.09, -0.03, 0.04], "600 K": [-0.37, -0.25, -0.13, -0.01], "900 K": [-0.61, -0.43, -0.25, -0.07]}, "conductivity_mass_in_electron_masses": {"300 K": [5.0, 5.0, 5.1, 6.5], "600 K": [9.6, 9.6, 9.8, 11], "900 K": [15, 15, 15, 16]}, "seebeck_mass_in_electron_masses": {"300 K": [5.3, 5.3, 5.3, 4.9], "600 K": [4.4, 4.4, 4.4, 4.0], "900 K": [3.9, 3.9, 3.9, 3.7]}, "highest_power_factor_over_relaxation_time_1e10_W_per_m_K2_s": {"300 K": 8.2, "600 K": 8.1, "900 K": 7.9}, "doping_at_that_power_factor_per_cm3": {"300 K": 5e+20, "600 K": 8e+20, "900 K": 1e+21}, "seebeck_coefficient_at_that_power_factor_microvolt_per_K": {"300 K": 180, "600 K": 199, "900 K": 216}, "gap_of_these_bands_eV": 4.62}, "structure": {"cell": {"a": 8.447, "b": 16.645, "c": 3.819, "beta": 101.97}, "sites": [["Sr", "4b", 0, 0.1126, 0], ["Sr", "4b", 0.117, 0.3171, 0.3282], ["La", "2a", 0.3605, 0, 0.6739], ["B", "2a", 0.7344, 0, 0.3733], ["B", "4b", 0.3092, 0.1928, 0.7549], ["O", "2a", 0.1956, 0, 0.0952], ["O", "2a", 0.5665, 0, 0.2866], ["O", "4b", 0.1587, 0.1699, 0.5666], ["O", "4b", 0.3182, 0.4281, 0.417], ["O", "4b", 0.3275, 0.264, 0.9432], ["O", "4b", 0.4427, 0.1442, 0.7507]], "relaxed_in": "r²SCAN", "starting_structure": "a calculated one from the Open Quantum Materials Database"}, "ground_state": {"method": "r²SCAN", "program": "dft", "energy_above_hull_meV_per_atom": 9, "magnetic_order": "none"}, "notes_on_the_results": {"notes": ["The bands have a gap of 4.62 eV, against a gap of 4.62 eV without spin–orbit coupling. r²SCAN puts empty f bands too low and filled ones too high, so these results would be unreliable if the narrow f bands of La lay near a band edge, which this calculation doesn't tell.", "Within 0.3 eV of their top, the valence bands have maxima at Γ (one valley), at the zone-boundary point k = (0, 1, 0.5) (one valley, 0.16 eV lower), at a point near k = (0, 0.54, 0.5) (2 valleys, in one spin–orbit branch, 0.26 eV lower), at a point near k = (0, 0.54, 0.5) (one valley, in one spin–orbit branch, 0.28 eV lower) and further off at other points. Here k is in the reciprocal axes of the conventional cell. Valleys with a barrier of under 15 meV between them count as one. Where the coupling parts the spins, a valley that is named for a point may lie beside it. Where two bands cross, the interpolation can make the crossing look like a valley.", "The sums count the calculated bands' states within 1.2 eV of the band edges, with BoltzTraP2's limit on the Fermi function's argument (fd._FD_XMAX) set to 60. For the second set, our script finds the mean squared velocity at each energy in bins of 0.005 meV, on up to eight randomly shifted k-meshes.", "BoltzTraP2 interpolated the bands from 425 k-points that symmetry leaves distinct, and misses further points near the edges by about 1 meV. The crystal's lattice planes lie up to 8.3 Å apart, so each k-point near a band edge was put on a line of 16 across the zone, at right angles to those planes. As a check, the sums were repeated with lines of half as many, and with a Fourier series that is smoother from one line to the next, each time with other random shifts. That changes the given tables of Seebeck coefficients and conductivities by 1% or less, with a coefficient's size taken as at least 86 μV/K and at most 500.", "The highest power factor is sought among the dopings of 10¹⁷ to 10²¹ per cm³ that give the coefficient the carriers' own sign, and leave the Fermi level within 0.5 eV of the gap. At 900 K it is still rising at one of those limits."]}, "run_times": {"this_property": ["r²SCAN+SOC single point with band energies, 3 runs (18 atoms, 45 k-points): from 30 s (bands at 32 k-points) to 51 s (bands at 77 k-points) on 16 vCPUs (AMD EPYC), summing to 2.1 min.", "r²SCAN+SOC single point with band energies, 2 runs (18 atoms, 45 k-points, bands at 150 k-points): 1.8 to 2.8 min each on 16 vCPUs (Intel Xeon).", "BoltzTraP2, band interpolation and Boltzmann transport, 3 runs (18 atoms, 30 bands): from 44 s to 47 s (both of those: 425 irreducible k-points) on 4 vCPUs (AMD EPYC), summing to 2.2 min.", "BoltzTraP2, band interpolation and search for valleys (18 atoms, 30 bands, 131 irreducible k-points): 3 s on 4 vCPUs (Intel Xeon).", "Together these used 1.9 vCPU-hours."]}}